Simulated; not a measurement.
{"formula": "As2Se3", "space_group": "P-1", "property": "lattice thermal conductivity", "of": {"temperature_K": 300}, "method": {"name": "the phonons' Boltzmann equation with three-phonon, four-phonon and isotope scattering, and wave-like tunnelling between branches, on forces from r²SCAN+rVV10", "program": "The DFT code, phono3py 4.13 and FourPhonon 1.3, with our own scripts for the force constants", "known_error": "In our test of r²SCAN+rVV10 near 300 K on 14 crystals of layers or chains, and none of molecules, it was typically a factor of 1.4 from the measured value, and mostly too high."}, "notes": ["The conductivity is a mean over directions, for the perfect lattice as it is at 0 K, whether or not that survives to this temperature.", "The force constants were fitted to the forces in 142 randomly displaced supercells, with Born charges found by perturbation theory with r²SCAN.", "Across weak bonds the value is the least sure: in three layered crystals, other random supercells moved it by 11 to 24%, and the ratio of the best direction to the worst by up to 37%.", "The strongest bonds set the cubic forces' share, which says little of a loosely held atom.", "The carriers' medians are weighted by the heat that each mode carries, and that of the free path needn't be the product of the other two. These medians follow whichever modes still carry the heat, so more scattering can raise them.", "The carriers' speed along a direction is only its part that way, and the figures that name no direction are of the mean.", "Branches are counted from the lowest at each wavevector.", "The phonons' mesh has 315 wavevectors, and a listed mode's share of the heat is that of all its equivalent wavevectors together. The modes nearest Γ also stand for the longer waves that the mesh misses, so their shares, and those of the lowest frequencies, depend on the mesh.", "Tunnelling between branches is in the conductivity, and is left out of the shares of the heat and of the medians.", "An element's sites are numbered in the order in which the structure lists them.", "Wavevectors q are in the reciprocal axes of the conventional cell.", "The remaining notes are on the crystal's structure and ground state.", "The gap in r²SCAN+rVV10 is typically 20 to 30% too narrow, by our tests."], "caution": "Some of these results are doubtful; see the notes after them.", "structure": {"cell": {"a": 6.063, "b": 9.103, "c": 10.547, "alpha": 102.12, "beta": 102.63, "gamma": 89.73}, "sites": [["As", "2i", 0.0573, 0.1292, 0.1643], ["As", "2i", 0.1786, 0.8173, 0.3373], ["As", "2i", 0.3925, 0.6878, 0.6667], ["As", "2i", 0.3942, 0.3701, 0.8275], ["Se", "2i", 0.0545, 0.2848, 0.8804], ["Se", "2i", 0.0854, 0.0779, 0.3829], ["Se", "2i", 0.2316, 0.3792, 0.2438], ["Se", "2i", 0.2604, 0.4275, 0.6104], ["Se", "2i", 0.3219, 0.7824, 0.8853], ["Se", "2i", 0.4955, 0.881, 0.2551]], "relaxed_in": "r²SCAN+rVV10", "starting_structure": "a guess, made by putting other elements into another crystal's structure, and relaxing or resizing it with learned potentials"}, "values": {"conductivity_W_per_m_K": 0.81, "conductivity_by_axis_W_per_m_K": {"a": 1.1, "b": 0.86, "c": 0.48}, "principal_conductivities_W_per_m_K": [0.43, 0.86, 1.1], "isotopically_pure_conductivity_W_per_m_K": 0.82, "conductivity_in_100_nm_grains_W_per_m_K": 0.69, "conductivity_by_axis_within_one_100_nm_grain_W_per_m_K": {"a": 0.96, "b": 0.73, "c": 0.41}, "frequency_below_which_heat_is_carried_in_100_nm_grains_cm-1": {"50%": 29, "90%": 103}, "percent_of_heat_by_the_lowest_three_branches_in_100_nm_grains": 45, "lattice_thermal_diffusivity_mm2_per_s": 0.57, "isochoric_heat_capacity_MJ_per_m3_K": 1.42, "heat_carriers": {"median_free_path_nm": 11, "median_speed_km_per_s": 1.3, "median_lifetime_ps": 8.0, "percent_of_heat_capacity_that_carries_half_the_heat": 1.5}, "heat_carriers_along_the_best_direction": {"median_speed_km_per_s": 1.0, "median_lifetime_ps": 7.0, "percent_of_heat_capacity_that_carries_half_the_heat": 0.95}, "heat_carriers_along_the_worst_direction": {"median_speed_km_per_s": 0.96, "median_lifetime_ps": 9.4, "percent_of_heat_capacity_that_carries_half_the_heat": 0.46}, "frequency_below_which_heat_is_carried_cm-1": {"50%": 25, "90%": 94}, "percent_of_heat_by_frequency_cm-1": {"0 to 20": 37, "20 to 40": 35, "40 to 60": 8, "60 to 80": 7, "80 to 100": 4, "100 to 120": 2, "120 to 140": 4, "over 140": 3}, "percent_of_heat_by_branch": {"1": 19, "2": 17, "3": 15, "4": 10, "5": 7, "6": 4, "7 to 60": 28}, "modes_that_carry_the_most_heat": [{"branch": 3, "at": "q = (1/9, 0, 0)", "equivalent_wavevectors": 2, "frequency_cm-1": 18, "speed_km_per_s": 2.9, "lifetime_ps": 31, "percent_of_heat": 3.4}, {"branch": 3, "at": "q = (0, 1/7, 0)", "equivalent_wavevectors": 2, "frequency_cm-1": 12, "speed_km_per_s": 2.2, "lifetime_ps": 39, "percent_of_heat": 2.1}, {"branch": 3, "at": "q = (1/9, 0, −1/5)", "equivalent_wavevectors": 2, "frequency_cm-1": 19, "speed_km_per_s": 2.8, "lifetime_ps": 18, "percent_of_heat": 1.9}, {"branch": 2, "at": "q = (0, 1/7, 0)", "equivalent_wavevectors": 2, "frequency_cm-1": 9, "speed_km_per_s": 1.9, "lifetime_ps": 44, "percent_of_heat": 1.6}, {"branch": 2, "at": "q = (1/9, 0, 0)", "equivalent_wavevectors": 2, "frequency_cm-1": 11, "speed_km_per_s": 1.7, "lifetime_ps": 40, "percent_of_heat": 1.5}, {"branch": 1, "at": "q = (0, 1/7, −1/5)", "equivalent_wavevectors": 2, "frequency_cm-1": 10, "speed_km_per_s": 1.7, "lifetime_ps": 35, "percent_of_heat": 1.3}, {"branch": 1, "at": "q = (1/9, 0, 0)", "equivalent_wavevectors": 2, "frequency_cm-1": 6, "speed_km_per_s": 1.6, "lifetime_ps": 37, "percent_of_heat": 1.2}, {"branch": 4, "at": "q = (1/9, 1/7, −1/5)", "equivalent_wavevectors": 2, "frequency_cm-1": 24, "speed_km_per_s": 2.6, "lifetime_ps": 14, "percent_of_heat": 1.1}], "heat_capacity_weighted_anharmonic_linewidth_percent_of_frequency": 1.9, "cubic_forces_at_classical_thermal_displacements_percent_of_harmonic": 17, "four_phonon_percent_of_heat_carrying_phonons_scattering": 13, "tunnelling_percent_of_conductivity": 13}, "measured": ["Measured on As2Se3 (amorphous): thermal conductivity 0.24 W/(m K).", "Measured on As2Se3 (phase not stated): thermal conductivity 1.4 W/(m K) (polycrystal, 300 K, approximate value).", "Measured on As2Se3 (amorphous): thermal conductivity 0.205 W/(m K)."], "ground_state": {"method": "r²SCAN+rVV10", "program": "dft", "energy_above_hull_meV_per_atom": 21, "magnetic_order": "none"}, "notes_on_the_results": {"notes": ["The direction of the lowest principal value lies 1° from the normal to a and b.", "The conductivity would be 15% higher without four-phonon scattering, and 3% lower in the relaxation-time approximation.", "Our own correction for the longest sound waves, which phono3py's mesh samples poorly, gives 10% of the conductivity.", "The grains' walls are taken to scatter every phonon. The conductivity in grains includes 0.10 W/(m K) of tunnelling, which was calculated again with the walls' scattering added to the modes' widths. The values by axis within one grain include tunnelling.", "Tunnelling isn't calculated again for the mean values without four-phonon scattering and with one isotope of each element, but is held at 0.10 W/(m K).", "By the fitted force constants, the lowest optical mode at Γ is 15 cm⁻¹, moving the atoms mostly along a, with 64% of its kinetic energy on Se (12% on Se3 and 11% on Se1) and 36% on As; and the lowest mode of the waves that double the cell, at q = (0, 0, 1/2), is 5 cm⁻¹, moving the atoms mostly along a, with 62% of its kinetic energy on Se (11% on Se6 and 11% on Se2) and 38% on As (10% on As2). Under 40 cm⁻¹ the fit can be off by tens of cm⁻¹, and can hide a weak instability. A mode can be low because its atoms are heavy, so these shares needn't show which atom is held most loosely.", "In its harmonic spectrum, by frozen waves, a mode at Γ or on the zone's boundary is too soft, beside the calculation's noise, to be sure of its frequency or that it's real.", "The remaining notes are on the crystal's structure and ground state.", "The crystal lies 21 meV per atom above another structure of this formula, a measured one (COD 9011471) in space group P2_1/c."]}, "run_times": {"this_property": ["Drawing of randomly displaced supercells: 3 s on 4 vCPUs (AMD EPYC).", "r²SCAN+rVV10 single point, 146 runs: from 13 s (60 atoms, 6 k-points) to 2.2 min (100 atoms, 6 k-points) on 16 vCPUs, summing to 2.1 h.", "r²SCAN DFPT permittivity and Born charges with their ground state (20 atoms, 36 k-points, further k-points of its own for the field's response): 2.0 min on 16 vCPUs (AMD EPYC).", "phono3py and FourPhonon, phonon Boltzmann transport with three-phonon scattering and randomly sampled four-phonon processes, after a fit of force constants to given forces (20 atoms, 315 three-phonon q-points): 15 min on 16 vCPUs (AMD EPYC).", "Together these used 38 vCPU-hours."]}}